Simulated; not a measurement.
{"formula": "MnCrVS4", "space_group": "Cm", "property": "lattice thermal conductivity", "of": {"temperature_K": 300}, "method": {"name": "the phonons' Boltzmann equation with three-phonon, four-phonon and isotope scattering but none by electrons or spins, and wave-like tunnelling between branches, on forces from r²SCAN", "program": "The DFT code, phono3py 4.13 and FourPhonon 1.3, with our own scripts for the force constants", "known_error": "In our test of r²SCAN near 300 K on 44 crystals that are bonded in three dimensions, it lay typically 13% above single crystals' measured values and 50% above polycrystals', and one in ten was off by a factor of 2. None of those was a metal or a magnet, or held hydrogen."}, "notes": ["The crystal is taken as perfectly ordered, and any mixing of its elements on one kind of site, as in a solid solution, would usually lower the conductivity, and greatly if their masses differ widely.", "The conductivity is a mean over directions, for the perfect lattice as it is at 0 K, whether or not that survives to this temperature.", "The force constants were fitted to the forces in 100 randomly displaced supercells, without the long-range forces of Born charges, which need a gap.", "In r²SCAN the crystal has no gap, or one of under 0.1 eV. Heat that electrons carry, which is most of a good metal's, is left out, and so is their scattering of phonons. In our test, InAs, InSb and black phosphorus, whose calculated gaps are under 0.1 eV, came within 13% of their measured conductivities. Cu, TiC and θ-TaN came within 15% of the lattice's part in published calculations that have that scattering, but W was 4 times as high. Al was about 2 to 3.5 times as high as published even without it. TiN, HfN, TaC and NbC, which were checked for their high values, were 4 to 9 times as high as published lattice parts.", "The strongest bonds set the cubic forces' share, which says little of a loosely held atom.", "The carriers' medians are weighted by the heat that each mode carries, and that of the free path needn't be the product of the other two. These medians follow whichever modes still carry the heat, so more scattering can raise them.", "Branches are counted from the lowest at each wavevector.", "The phonons' mesh has 1,530 wavevectors, and a listed mode's share of the heat is that of all its equivalent wavevectors together. The modes nearest Γ also stand for the longer waves that the mesh misses, so their shares, and those of the lowest frequencies, depend on the mesh.", "Tunnelling between branches is in the conductivity, and is left out of the shares of the heat and of the medians.", "An element's sites are numbered in the order in which the structure lists them.", "The heat capacity and the diffusivity too are the vibrations' alone.", "The supercells' electrons are smeared by 0.2 eV, which weakens any anomaly that comes from the Fermi surface.", "Wavevectors q are in the reciprocal axes of the conventional cell.", "The remaining notes are on the crystal's structure and ground state.", "r²SCAN can give a metal moments that are too large, or that the real one lacks, and can choose the wrong order."], "caution": "Some of these results are doubtful; see the notes after them.", "structure": {"cell": {"a": 12.707, "b": 3.452, "c": 6.1, "beta": 117.37}, "sites": [["Mn", "2a", 0, 0, 0], ["Cr", "2a", 0.4785, 0, 0.4391], ["V", "2a", 0.7397, 0, 0.7146], ["S", "2a", 0.1026, 0, 0.7392], ["S", "2a", 0.3683, 0, 0.6805], ["S", "2a", 0.6149, 0, 0.2719], ["S", "2a", 0.8628, 0, 0.1707]], "relaxed_in": "r²SCAN", "starting_structure": "a calculated one from the Open Quantum Materials Database"}, "values": {"conductivity_W_per_m_K": 3.7, "conductivity_by_axis_W_per_m_K": {"a": 3.5, "b": 4.1, "c": 3.2}, "principal_conductivities_W_per_m_K": [3.2, 3.7, 4.1], "isotopically_pure_conductivity_W_per_m_K": 3.7, "conductivity_in_100_nm_grains_W_per_m_K": 2.6, "conductivity_by_axis_within_one_100_nm_grain_W_per_m_K": {"a": 2.4, "b": 3.3, "c": 2.2}, "frequency_below_which_heat_is_carried_in_100_nm_grains_cm-1": {"50%": 79, "90%": 165}, "percent_of_heat_by_the_lowest_three_branches_in_100_nm_grains": 78, "lattice_thermal_diffusivity_mm2_per_s": 1.7, "isochoric_heat_capacity_MJ_per_m3_K": 2.19, "heat_carriers": {"median_free_path_nm": 23, "median_speed_km_per_s": 3.2, "median_lifetime_ps": 6.3, "percent_of_heat_capacity_that_carries_half_the_heat": 0.82}, "frequency_below_which_heat_is_carried_cm-1": {"50%": 63, "90%": 150}, "percent_of_heat_by_frequency_cm-1": {"0 to 40": 28, "40 to 60": 19, "60 to 80": 18, "80 to 100": 13, "100 to 120": 6, "120 to 140": 4, "140 to 160": 4, "160 to 180": 3, "180 to 200": 2, "over 200": 4}, "percent_of_heat_by_branch": {"1": 17, "2": 35, "3": 33, "4": 2, "5": 4, "6": 2, "7 to 21": 8}, "modes_that_carry_the_most_heat": [{"branch": 3, "at": "q = (1/5, 0, 0)", "equivalent_wavevectors": 2, "frequency_cm-1": 32, "speed_km_per_s": 5.3, "lifetime_ps": 78, "percent_of_heat": 5.0}, {"branch": 3, "at": "q = (0, 0, 1/9)", "equivalent_wavevectors": 2, "frequency_cm-1": 41, "speed_km_per_s": 5.8, "lifetime_ps": 35, "percent_of_heat": 3.1}, {"branch": 3, "at": "q = (0, 1/17, 0)", "equivalent_wavevectors": 2, "frequency_cm-1": 32, "speed_km_per_s": 5.3, "lifetime_ps": 41, "percent_of_heat": 2.7}, {"branch": 3, "at": "q = (1/5, 0, −1/9)", "equivalent_wavevectors": 2, "frequency_cm-1": 39, "speed_km_per_s": 5.8, "lifetime_ps": 26, "percent_of_heat": 2.3}, {"branch": 2, "at": "q = (1/5, 1/17, 0)", "equivalent_wavevectors": 4, "frequency_cm-1": 27, "speed_km_per_s": 3.4, "lifetime_ps": 46, "percent_of_heat": 2.2}, {"branch": 3, "at": "q = (1/5, 1/17, −1/9)", "equivalent_wavevectors": 4, "frequency_cm-1": 50, "speed_km_per_s": 5.4, "lifetime_ps": 18, "percent_of_heat": 2.2}, {"branch": 2, "at": "q = (0, 1/17, 1/9)", "equivalent_wavevectors": 4, "frequency_cm-1": 32, "speed_km_per_s": 3.6, "lifetime_ps": 36, "percent_of_heat": 1.9}, {"branch": 2, "at": "q = (1/5, 0, −1/9)", "equivalent_wavevectors": 2, "frequency_cm-1": 24, "speed_km_per_s": 3.5, "lifetime_ps": 52, "percent_of_heat": 1.6}], "heat_capacity_weighted_anharmonic_linewidth_percent_of_frequency": 2.1, "cubic_forces_at_classical_thermal_displacements_percent_of_harmonic": 19, "four_phonon_percent_of_heat_carrying_phonons_scattering": 10, "tunnelling_percent_of_conductivity": 5}, "ground_state": {"method": "r²SCAN", "program": "dft", "energy_above_hull_meV_per_atom": 62, "magnetic_order": "antiferromagnetic"}, "notes_on_the_results": {"notes": ["The direction of the lowest principal value lies 6° from c.", "The forces are those of the antiferromagnetic state that was calculated, at 0 K. Its spins then have less symmetry than the crystal, so the fit averages the force constants over their domains, and misses the harmonic forces by 5.6%. Heat that the spins carry is left out, and so is their scattering of phonons. That scattering would lower the lattice's part, above all where the spins are disordered.", "The conductivity would be 12% higher without four-phonon scattering, and 4% lower in the relaxation-time approximation.", "Our own correction for the longest sound waves, which phono3py's mesh samples poorly, gives 12% of the conductivity.", "The grains' walls are taken to scatter every phonon. The conductivity in grains includes 0.18 W/(m K) of tunnelling, which was calculated again with the walls' scattering added to the modes' widths. The values by axis within one grain include tunnelling.", "Tunnelling isn't calculated again for the mean values without four-phonon scattering and with one isotope of each element, but is held at 0.18 W/(m K).", "By the fitted force constants, the lowest optical mode at Γ is 103 cm⁻¹, moving the atoms mostly along b, with 49% of its kinetic energy on Mn, 33% on S (20% on S3) and 12% on V; and the lowest mode of the waves that double the cell, at q = (0, 0, 1/2), is 21 cm⁻¹, moving the atoms mostly along b, with 45% of its kinetic energy on S (22% on S3 and 12% on S2), 23% on Mn, 20% on V and 12% on Cr. Under 40 cm⁻¹ the fit can be off by tens of cm⁻¹, and can hide a weak instability. A mode can be low because its atoms are heavy, so these shares needn't show which atom is held most loosely. But a separate calculation by frozen waves gave 67 cm⁻¹ for the lowest mode of the waves that double the cell. So at least one of the two calculations is off there, and the conductivity may be too.", "A separate calculation of its harmonic spectrum, by frozen waves, found no imaginary mode at its own wavevectors.", "The remaining notes are on the crystal's structure and ground state.", "In its magnetic order, a distortion strains the crystal by up to 2.2% and shifts atoms by up to 0.07 Å, which is averaged out in the structure that is given.", "The ground state's bands, in r²SCAN, touch or overlap only slightly, and that functional can close a real gap."]}, "run_times": {"this_property": ["Drawing of randomly displaced supercells: 2 s on 4 vCPUs (Intel Xeon).", "r²SCAN single point, 104 runs (spin-polarised): from 22 s (42 atoms, 32 k-points) to 4.3 min (70 atoms, 50 k-points) on 16 vCPUs, summing to 2.4 h.", "phono3py and FourPhonon, phonon Boltzmann transport with three-phonon scattering and randomly sampled four-phonon processes, after a fit of force constants to given forces (7 atoms, 1,530 three-phonon q-points): 5.9 min on 16 vCPUs (Intel Xeon).", "Together these used 40 vCPU-hours."]}}